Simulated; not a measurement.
{"material": "amorphous Hf₈₅Y₁₅ oxide", "family": "amorphous high-κ oxides", "design": {"base": "Hf", "second": "Y", "second_percent": 15, "third": null, "third_percent": 0, "fourth": null, "fourth_percent": 0, "nitrogen": 0}, "nominal_atomic_percent": {"Hf": 29.06, "O": 65.81, "Y": 5.13}, "method": "One cell of this glass, which learned potentials quenched from the melt and DFT then relaxed. One cell's values scatter about the glass's. Springs kept the hot anions from pairing. So fast a quench leaves more disorder than a real glass has, and the composition may really crystallise or unmix. VASP then calculated the cells in r²SCAN+rVV10 at one k-point, without spin. A learned potential proposes how the ions follow a strain or a field, and directions in which it slides are pinned. That can leave one cell's modulus a fifth too high. The moduli are Voigt's averages, an upper bound. Neighbours are counted within 1.32 times the cation's usual distance to its three nearest anions, and their means are over the cations. The mean bond length averages each kind of bond's median. The formation energy is from the elements' crystals and molecules, with no correction. The electrons' responses are plain r²SCAN's. The spectrum is of independent electrons on a finer mesh, with the empty bands raised by HSE06's shift. Tauc's line is fitted where α is 30,000 to 200,000 per cm, and no gap is given where it ends well below the cells' lowest transitions. The index is at 633 nm, from ε∞ in a finite field, with that spectrum's dispersion.", "check_against_measurements": {"summary": "Against measurements on dense films and bulk glasses of oxides and oxynitrides, this method's mean error, and its root-mean-square error in a change, were: density 1% low and 5% (45 cases); Young's modulus 18% low and 21% (29 cases); index 1% high and 3% (34 cases); dielectric constant κ 3% low and 37% (76 cases); Tauc gap 13% low and 23% (31 cases, and 1 with no value). Over amorphous materials of all sorts, they were 1% high and 2% for 50 bond lengths, and 1% high and 13% for 53 coordination numbers. No formation energy or thermal conductivity was compared.", "properties": {"density": {"bar": "met", "least_change_taken_as_resolved": "12%"}, "Young's modulus": {"bar": "missed, with an error in a change of 21% (23% among films), against a bar of 11% and 64% for predicting no change", "least_change_taken_as_resolved": "26%"}, "refractive index": {"bar": "missed, with an error in a change of 4.1% among films, against a bar of 3.5% and 19% for predicting no change", "least_change_taken_as_resolved": "7%"}, "dielectric constant κ": {"bar": "missed, with an error in a change of 37% (45% among films), against a bar of 15% and 90% for predicting no change", "least_change_taken_as_resolved": "57%"}, "Tauc gap": {"bar": "missed, with an error in a change of 23%, against a bar of 9% and 39% for predicting no change", "least_change_taken_as_resolved": "26%"}, "mean bond length": {"bar": "missed, with an error in a change of 2.7% among films, against a bar of 2% and 22% for predicting no change", "least_change_taken_as_resolved": "4%"}, "mean coordination number": {"bar": "missed, with an error in a change of 13% (15% among films), against a bar of 10% and 69% for predicting no change", "least_change_taken_as_resolved": "17%"}}}, "atoms_in_the_cell": {"Hf": 29, "O": 64, "Y": 4}, "density_g_per_cm3": 8.975, "youngs_modulus_gpa": 155.219, "mean_coordination": 6.636, "mean_bond_length_angstrom": 2.129, "formation_energy_ev_per_atom": -3.752, "static_dielectric_constant": 18.303, "refractive_index": 2.078, "tauc_gap_ev": 5.445, "bulk_modulus_gpa": 117.277, "shear_modulus_gpa": 60.66, "electronic_dielectric_constant": 4.192, "hse06_gap_between_levels_at_gamma_ev": 5.276, "failures": [], "structure_from_the_learned_potential": {"cubic_cell_side_angstrom": 10.686, "positions_angstrom": {"Hf": [[8.014, 6.295, 4.513], [0.786, 9.396, 8.528], [2.853, 1.907, 9.488], [1.954, 9.488, 1.236], [7.979, 7.211, 8.765], [9.971, 8.63, 3.008], [5.977, 10.179, 9.185], [2.052, 8.55, 5.123], [0.175, 6.094, 6.047], [0.288, 4.553, 9.183], [2.169, 4.52, 3.911], [6.411, 2.92, 3.276], [9.094, 8.956, 6.404], [0.134, 2.57, 1.606], [7.771, 10.573, 3.925], [4.744, 1.12, 1.061], [2.76, 4.556, 0.727], [9.535, 3.324, 5.28], [8.093, 2.384, 0.056], [8.938, 10.047, 0.234], [10.549, 1.481, 7.883], [6.703, 1.554, 6.384], [5.326, 7.925, 0.471], [5.37, 4.898, 9.269], [5.642, 4.798, 6.135], [0.795, 0.934, 4.195], [3.85, 1.44, 4.91], [2.729, 4.072, 7.035], [8.103, 4.065, 8.007]], "O": [[0.12, 1.868, 5.919], [7.664, 4.411, 5.681], [9.367, 1.197, 1.068], [5.568, 2.819, 5.155], [7.584, 0.64, 9.789], [1.737, 0.556, 8.477], [1.055, 0.786, 2.204], [9.183, 3.798, 1.123], [3.482, 2.256, 6.7], [4.15, 5.999, 10.53], [10.575, 8.051, 5.147], [9.813, 5.216, 4.529], [4.287, 5.584, 7.566], [6.786, 5.698, 7.858], [7.882, 1.965, 4.266], [3.914, 2.916, 0.593], [5.581, 9.976, 0.638], [1.873, 6.513, 4.65], [2.899, 0.419, 0.506], [8.995, 6.892, 2.735], [1.26, 3.001, 8.139], [6.997, 3.875, 9.942], [7.066, 4.769, 3.062], [10.376, 2.611, 3.572], [6.03, 6.524, 5.108], [4.813, 8.473, 9.164], [1.885, 8.648, 10.046], [10.156, 0.017, 9.441], [3.798, 4.658, 5.243], [2.353, 2.443, 4.094], [7.597, 8.68, 10.188], [9.892, 4.481, 7.142], [7.251, 8.676, 7.573], [6.662, 2.029, 1.484], [7.798, 8.526, 4.629], [7.933, 10.614, 6.004], [1.948, 8.319, 7.166], [9.142, 5.571, 9.39], [9.816, 8.159, 8.307], [9.818, 10.386, 4.145], [1.16, 4.247, 5.65], [1.328, 3.008, 10.623], [6.179, 7.15, 2.089], [2.437, 10.643, 5.023], [5.79, 0.161, 4.655], [4.652, 1.81, 2.989], [3.6, 8.246, 1.61], [6.601, 6.412, 10.236], [9.502, 2.876, 9.216], [3.496, 3.831, 9.042], [10.538, 10.269, 6.893], [1.255, 4.282, 2.137], [1.477, 5.701, 10.307], [3.62, 5.099, 2.527], [1.392, 5.69, 7.76], [5.59, 0.152, 7.285], [8.524, 2.254, 6.994], [4.779, 1.123, 9.597], [4.004, 8.369, 4.904], [10.546, 9.01, 1.075], [8.816, 6.807, 6.39], [8.273, 9.669, 2.201], [6.144, 3.284, 7.599], [1.353, 8.928, 3.168]], "Y": [[5.826, 8.967, 5.939], [2.865, 7.021, 8.909], [7.934, 5.689, 1.215], [4.492, 6.871, 3.38]]}}, "structure_relaxed_by_dft": {"cubic_cell_side_angstrom": 10.665, "positions_angstrom": {"Hf": [[7.99, 6.287, 4.492], [0.796, 9.373, 8.5], [2.868, 1.896, 9.424], [1.957, 9.49, 1.238], [7.951, 7.184, 8.733], [9.959, 8.609, 3.005], [5.967, 10.154, 9.145], [2.046, 8.535, 5.119], [0.165, 6.092, 6.055], [0.282, 4.533, 9.178], [2.148, 4.524, 3.905], [6.373, 2.918, 3.266], [9.071, 8.949, 6.394], [0.159, 2.552, 1.603], [7.756, 10.565, 3.902], [4.741, 1.131, 1.045], [2.772, 4.542, 0.72], [9.512, 3.327, 5.266], [8.087, 2.361, 0.071], [8.923, 10.009, 0.228], [10.514, 1.474, 7.87], [6.69, 1.562, 6.364], [5.344, 7.914, 0.465], [5.345, 4.854, 9.271], [5.624, 4.799, 6.13], [0.788, 0.938, 4.21], [3.837, 1.448, 4.918], [2.701, 4.074, 7.02], [8.083, 4.047, 8.006]], "O": [[0.108, 1.872, 5.911], [7.644, 4.406, 5.675], [9.374, 1.173, 1.055], [5.54, 2.82, 5.144], [7.574, 0.629, 9.759], [1.728, 0.55, 8.453], [1.072, 0.775, 2.212], [9.19, 3.78, 1.107], [3.47, 2.247, 6.738], [4.142, 5.993, 10.527], [10.543, 8.034, 5.138], [9.79, 5.222, 4.527], [4.281, 5.568, 7.561], [6.764, 5.676, 7.849], [7.855, 1.976, 4.266], [4.022, 2.967, 0.549], [5.577, 9.969, 0.614], [1.861, 6.501, 4.646], [2.895, 0.454, 0.488], [8.985, 6.872, 2.724], [1.237, 2.994, 8.117], [6.985, 3.846, 9.933], [7.05, 4.757, 3.048], [10.353, 2.61, 3.56], [6.009, 6.52, 5.101], [4.808, 8.443, 9.142], [1.883, 8.645, 10.031], [10.126, 0.011, 9.402], [3.774, 4.644, 5.244], [2.338, 2.448, 4.12], [7.57, 8.633, 10.186], [9.863, 4.486, 7.14], [7.225, 8.68, 7.57], [6.677, 1.984, 1.511], [7.795, 8.511, 4.61], [7.911, 10.594, 5.982], [1.941, 8.277, 7.156], [9.115, 5.558, 9.387], [9.791, 8.15, 8.293], [9.796, 10.364, 4.134], [1.132, 4.24, 5.64], [1.359, 2.982, 10.603], [6.187, 7.138, 2.09], [2.43, 10.622, 5.02], [5.779, 0.174, 4.628], [4.609, 1.802, 2.974], [3.61, 8.257, 1.61], [6.577, 6.379, 10.21], [9.483, 2.859, 9.205], [3.44, 3.861, 9.032], [10.534, 10.246, 6.858], [1.26, 4.26, 2.126], [1.465, 5.687, 10.302], [3.617, 5.081, 2.529], [1.385, 5.678, 7.754], [5.574, 0.15, 7.244], [8.508, 2.246, 6.99], [4.78, 1.12, 9.547], [3.99, 8.353, 4.893], [10.535, 8.997, 1.069], [8.778, 6.802, 6.388], [8.261, 9.644, 2.189], [6.125, 3.274, 7.59], [1.358, 8.899, 3.163]], "Y": [[5.819, 8.95, 5.911], [2.862, 7.0, 8.911], [7.944, 5.67, 1.189], [4.477, 6.869, 3.359]]}}, "run_times": ["melt and quench on the learned potential PET-MAD-S 1.6, 6 runs (97 to 102 atoms): 3,943 to 8,044 s each on 4 vCPUs (AMD EPYC, Intel Xeon).", "r²SCAN+rVV10 relaxation in VASP, 6 runs (97 to 102 atoms): 313 to 1,381 s each on 16 vCPUs (AMD EPYC, Intel Xeon).", "r²SCAN response to a field in VASP, 4 runs (97 to 102 atoms): 911 to 1,668 s each on 16 vCPUs (AMD EPYC).", "r²SCAN+rVV10 force constants in VASP, 4 runs (97 to 102 atoms): 541 to 764 s each on 16 vCPUs (AMD EPYC, Intel Xeon).", "r²SCAN+rVV10 elastic constants in VASP, 5 runs (97 to 102 atoms): 650 to 1,457 s each on 16 vCPUs (AMD EPYC, Intel Xeon).", "HSE06 levels in VASP, 4 runs (97 to 102 atoms): 176 to 384 s each on 16 vCPUs (AMD EPYC, Intel Xeon).", "r²SCAN optical spectrum in VASP, 4 runs (97 to 102 atoms): 570 to 704 s each on 16 vCPUs (AMD EPYC, Intel Xeon).", "r²SCAN+rVV10 elastic constants in VASP, with no result: 937 s on 16 vCPUs (AMD EPYC)."]}